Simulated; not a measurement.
{"formula": "Y2S3", "space_group": "Pnma", "property": "orbital make-up of the electronic states", "method": {"name": "r²SCAN, with Löwdin's projections of the states", "program": "our DFT code", "known_error": "In our tests on 61 crystals, our DFT code and VASP agreed within 0.05 eV on a centre and 1 point on a share nine times in ten, but another choice of orbitals often changes a share by 10 to 60% of itself, and typically moves a centre by 0.1 eV, or by 0.3 for an early metal's d and 0.7 for a metal's p."}, "notes": ["Our DFT code projects the states on free atoms' orbitals, made orthogonal by Löwdin's method, and our own script averages over energy, so counts and shares are approximate.", "A shell's centre is the mean energy of the middle 80% of its filled states, over all its element's atoms, and its marks are the means around their 10% and 90% points. Its count includes its share of the bonds, so a formally empty shell has one too.", "Energies are from the valence-band top, and states are counted down to −17 eV. A shell may have gaps between its marks, so its centre is a mean and needn't be a level. Weight in a distant band can pull a mark far out, and the centre too.", "The shares of the highest filled and the lowest empty state are means over any states that are degenerate with them. Those within 0.3 eV can differ, since a flatter band nearby can outweigh that state.", "The rest of the states lies in shells that aren't named, such as most elements' outer s, or in no orbital, as between the atoms. Most metals' empty p shells aren't projected on, so their neighbours' counts and shares take in part of that weight.", "The d shell of Y is wide enough to take in part of the neighbours' states, so its weight in the filled states can be too high.", "The remaining notes are on the crystal's structure and ground state.", "A real form can lie above another if it is made at high pressure or temperature. DFT can also misrank two forms, as r²SCAN puts rutile above anatase, and hcp Co above bcc."], "caution": "The crystal's structure or ground state is in some doubt; see the notes after the results.", "structure": {"cell": {"a": 10.638, "b": 3.872, "c": 10.512}, "sites": [["Y", "4c", 0.0099, 0.25, 0.1869], ["Y", "4c", 0.1916, 0.25, 0.5046], ["S", "4c", 0.1188, 0.25, 0.9445], ["S", "4c", 0.273, 0.25, 0.1949], ["S", "4c", 0.4535, 0.25, 0.8729]], "relaxed_in": "r²SCAN", "starting_structure": "a calculated one from the Materials Project"}, "values": {"filled_shells": {"Y 4d": {"electrons_per_atom": 1.8, "centre_eV": null, "lower_mark_eV": null, "upper_mark_eV": -1.1}, "S 3p": {"electrons_per_atom": 4.7, "centre_eV": -2.31, "lower_mark_eV": -4.0, "upper_mark_eV": -0.8}}, "shares_within_0.3_eV_of_the_valence_band_top_percent": {"S 3p": 88, "Y 4d": 9, "the rest": 3}, "shares_within_0.3_eV_of_the_conduction_band_bottom_percent": {"Y 4d": 85, "S 3p": 9, "the rest": 6}, "shares_of_the_highest_filled_state_percent": {"S 3p": 90, "Y 4d": 7, "the rest": 2}, "shares_of_the_lowest_empty_state_percent": {"Y 4d": 88, "S 3p": 6, "the rest": 6}}, "ground_state": {"method": "r²SCAN", "program": "our DFT code", "energy_above_hull_meV_per_atom": 17, "magnetic_order": "none"}, "notes_on_the_results": {"notes": ["Part of Y 4d lies far down, among the s bands, which pull its lower mark down to −11.9 eV, and can pull its centre too, which comes out at −3.58 eV, so neither is given as a value.", "The remaining notes are on the crystal's structure and ground state.", "The crystal lies 17 meV per atom above another structure of this formula, one built by analogy with a form of Tm₂S₃, in space group Ia-3.", "Another structure of this formula, a measured one (COD 4030479) in space group P2_1/m, lies 7 meV per atom below the crystal.", "At its size, the gap in r²SCAN is typically 20 to 40% too narrow, by our tests, and can be under half the real one."]}, "run_times": {"this_property": ["Our DFT code, r²SCAN single point with density of states (20 atoms, 72 k-points, 504-point k-mesh for the density of states): 40 s on 16 vCPUs (AMD EPYC)."]}}